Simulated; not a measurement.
{"formula": "ScNi4Ag", "space_group": "F-43m", "property": "magnetic ordering temperature, exchange couplings and magnons", "method": {"name": "r²SCAN linear response, with a classical Monte Carlo", "program": "The DFT code and UppASD 6.0.2"}, "notes": ["The spins are turned slightly, with all the electrons free to relax, and the energy is mapped on E = −Σ J e·e over pairs of unit vectors, so a positive J favours parallel spins.", "The Curie–Weiss temperature is much rougher than an ordering temperature, and can have the wrong sign where couplings compete.", "A coupling's neighbours are the number of such pairs that an atom of its first site has, on average."], "caution": "Some of these results are doubtful; see the notes after them.", "structure": {"cell": {"a": 6.771}, "sites": [["Sc", "4a", 0, 0, 0], ["Ni", "16e", 0.6247, 0.6247, 0.6247], ["Ag", "4c", 0.25, 0.25, 0.25]], "relaxed_in": "r²SCAN", "starting_structure": "a calculated one from the Open Quantum Materials Database"}, "values": {"curie_temperature_K": 161, "mean_field_temperature_K": 221, "curie_weiss_temperature_K": 221, "model_keeps_the_order": true, "magnon_bandwidth_meV": 536, "spin_wave_stiffness_meV_Å2": 322, "exchange_stiffness_pJ_per_m": 2.1, "mean_spins_with_what_they_induce_μB": {"Ni": 0.32}, "chief_couplings": [{"pair": "Ni–Ni", "distance_Å": 2.39, "neighbours": 6, "J_meV": 7.5}, {"pair": "Ni–Ni", "distance_Å": 4.15, "neighbours": 12, "J_meV": 1.3}, {"pair": "Ni–Ni", "distance_Å": 4.79, "neighbours": 6, "J_meV": -1.3}, {"pair": "Ni–Ni", "distance_Å": 4.79, "neighbours": 6, "J_meV": 0.1}, {"pair": "Ni–Ni", "distance_Å": 5.35, "neighbours": 12, "J_meV": 0.08}, {"pair": "Ni–Ni", "distance_Å": 6.33, "neighbours": 12, "J_meV": 0.42}, {"pair": "Ni–Ni", "distance_Å": 6.33, "neighbours": 12, "J_meV": 0.23}, {"pair": "Ni–Ni", "distance_Å": 7.18, "neighbours": 6, "J_meV": -0.6}, {"pair": "Ni–Ni", "distance_Å": 7.18, "neighbours": 6, "J_meV": 0.3}, {"pair": "Ni–Ni", "distance_Å": 7.18, "neighbours": 6, "J_meV": 0.0}]}, "ground_state": {"method": "r²SCAN", "program": "dft", "energy_above_hull_meV_per_atom": 1, "magnetic_order": "ferromagnetic"}, "notes_on_the_results": {"notes": ["In this calculation it is a metal. The moment on Sc (0.12 μB) counts as induced, and not as a spin. Induced moments are by Hirshfeld's partitioning.", "All of one atom's couplings add up to: Ni +57.1 meV. The model fades them out between 12 and 24 Å, and each sum is of the faded ones, though the chief couplings are given whole.", "In the model this order is stable against every small turn, so no spiral, canting or other order lies lower.", "Moments this small change their size as they turn, which the model leaves out, so the temperatures may be wrong by a factor of two or more.", "The magnons are from linear spin-wave theory without anisotropy. The higher magnons would be broadened by the electrons' spin flips. The model holds these small moments at a fixed size, so its magnons may be far off.", "The response is on a k-mesh of 1,331 points, with a smearing of 0.1 eV.", "A metal's distant couplings converge slowly. In our test on 142 metals of up to 16 atoms, by the force theorem, a k-mesh 1.5 times as fine, with the couplings faded out by 36 Å, changed the mean-field temperature by a median 1%. It changed those stiffnesses and magnon speeds that we would give as values by a median 3%, and one in ten by over 14%, and it reversed the order's stability against small turns in 9 of the metals.", "The remaining notes are on the crystal's structure and ground state.", "DFT often gives a metal weak moments that the real one lacks, so this one's may not be real."]}, "run_times": {"this_property": ["r²SCAN single point (6 atoms, 6×6×6 k-mesh, spin-polarised, light settings): 7 s on 4 vCPUs (AMD EPYC).", "r²SCAN single point with exchange couplings (6 atoms, 11×11×11 k-mesh, spin-polarised): 6.0 min on 8 vCPUs (Intel Xeon).", "UppASD, classical Heisenberg Monte Carlo temperature scan with the model's ground state and spin waves (4 spins and 6,008 couplings per cell, supercells of some thousands of spins): 8.9 min on 4 vCPUs (AMD EPYC).", "Together these used 84 vCPU-minutes."]}}